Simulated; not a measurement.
{"formula": "Pd5AlSb", "space_group": "P4/mmm", "property": "optical response and colour of a metal", "method": {"name": "r²SCAN", "program": "dft", "known_error": "In our tests on 21 metals, its reflectance near 633 nm missed the measured one by 4 percentage points in the median, but by 19 to 28 in copper, TiN and AuAl₂, and in an earlier test by 38 in VN."}, "notes": ["The spectrum is that of independent particles, without local fields or spin–orbit coupling. The free electrons' damping isn't calculated, but taken as 0.1 eV. The transitions between bands are smeared by 0.1 eV, and their lifetimes, which would smooth peaks and dips, are left out.", "A reflectance is a flat surface's at normal incidence, and the colour is that of its mirror reflection in daylight. They and ε are means over polarisations. The film is free-standing and has that mean ε, and the sunlight is AM1.5G. The sphere is far smaller than the wavelength, and a value for a range is a mean over photon energy.", "The lowest plasmon is taken as the first energy at which ε₁ rises through zero with an ε₂ under 2, or under 5 if that zero is sharp."], "structure": {"cell": {"a": 3.985, "c": 7.242}, "sites": [["Pd", "1a", 0, 0, 0], ["Pd", "4i", 0, 0.5, 0.2557], ["Al", "1c", 0.5, 0.5, 0], ["Sb", "1b", 0, 0, 0.5]], "relaxed_in": "r²SCAN", "starting_structure": "a calculated one, made by putting other elements into a structure from the Materials Project or the Crystallography Open Database and relaxing it with the learned potential PET-OMat"}, "values": {"unscreened_plasma_energy_of_free_electrons_eV": 3.53, "least_unscreened_plasma_energy_over_polarisations_eV": 3.12, "polarisation_of_plasmon_and_onset": "along c", "lowest_plasmon_eV": null, "interband_onset_eV": null, "reflectance_percent": {"450 nm": 60, "550 nm": 68, "633 nm": 70, "650 nm": 70}, "permittivity_at_633_nm": {"ε1": -15, "ε2": 29}, "interband_ε2": {"0.5 eV": 9.8, "0.75 eV": 30, "1 eV": 57, "1.25 eV": 66, "1.5 eV": 49, "2 eV": 27, "3 eV": 10, "5 eV": 5.4}, "plasmonic_quality_−ε1/ε2_at_633_nm": 0.53, "colour_CIELAB": {"L*": 86, "a*": 0, "b*": 6, "C*": 6}, "sunlight_absorbed_by_an_opaque_piece_percent": 34, "daylight_through_a_10_nm_film_percent": 20, "width_of_hyperbolic_range_eV": 0.0, "absorption_of_a_small_sphere_in_water_um2_per_um3": {"400 to 700 nm": 16, "700 to 1350 nm": 2.6}, "mean_interband_ε2_from_800_to_2500_nm": 46}, "ground_state": {"method": "r²SCAN", "program": "dft", "energy_above_hull_meV_per_atom": 19, "magnetic_order": "none"}, "notes_on_the_results": {"notes": ["The free electrons' plasma energy is 3.53 eV (3.1 across c and 4.2 along c). The plasmon is given for light polarised along c, where the crystal conducts best. That polarisation's ε₁ first rises through zero at 0.55 eV, but with an ε₂ of 16 that is too damped to count as a plasmon. That polarisation has no plasmon up to 24 eV.", "Up to 8 eV, the mean ε₂ of the transitions between bands has a local peak of 66 at 1.2 eV. For light polarised along c, the ε₂ of the transitions between bands is already over 1 at 0.3 eV, the lowest energy that is looked at, so no onset is given.", "At 633 nm, depending on the polarisation, it reflects 69% across c and 72% along c, a contrast of 3 points.", "The absorption of a small sphere of it in water has no strong, clear peak between 0.5 and 5 eV, but rises to 76 μm² per μm³ by 5 eV. The sphere's plasmon needs ε₁ near −3.5 and a small ε₂.", "From 6.91 eV to 8 eV, the highest that is looked at, ε₁ is negative for one polarisation and positive for another, and that is the widest of several such stretches. But to count as hyperbolic it has to be larger in size than ε₂ in both, and no such range is 0.05 eV wide. Within that stretch it comes nearest at 7.41 eV, where ε is 0.49 + 3.5i across c and −0.53 + 3.8i along c."]}, "run_times": {"this_property": ["r²SCAN single point with independent-particle optics (7 atoms, 512 k-points, 116 bands, k·p interpolation between the k-points): 68 s on 4 vCPUs (AMD EPYC)."]}}